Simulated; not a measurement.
{"material": "amorphous SiO₂/largely crystalline HfO₂ with an oxide layer of 75% Pm and 25% W", "family": "dipole layers between amorphous silica and largely crystalline hafnia", "design": {"dopant": "W", "codopant": "Pm", "share": 75}, "added_cations_1e14_per_cm2": {"Pm": 5.44, "W": 1.81}, "method": "Learned potentials made this structure. NEP89 quenched the two films, and PET-MAD relaxed them, and then, with every mass set to 25 u, melted the middle of the stack at 5000 K, held it at 3200 K for 4.5 ps, cooled it to 1400 K in 9 ps and then to 100 K, and relaxed it. r²SCAN in our DFT code at 500 eV (PAW, Γ point, dipole correction) then relaxed it for up to 12 steps, towards 0.12 eV/Å. Atoms tagged 0 stayed where the potentials put them, and those tagged 2 moved as one body. The undoped stacks' and crystalline oxides' values were calculated beforehand in our DFT code, with the same PAW files. A threshold shift is the vacuum step of a blank, which is the same stack with a layer of HfO₂, less this stack's. The learned potential is poor for open 4f shells, so it melted La in place of Pm, and only the DFT relaxation tells the two apart. There Pm is trivalent, with its 4f electrons held in the core, so their levels are left out of the gap.", "check_against_measurements": "This method missed its check: for six elements, differences between mean shifts were 0.32 V off, where 0.25 was allowed and predicting no change gives 0.44. That supports a large change's direction, and not its size. The other quantities are unchecked. No measured shift was compared for Pm. No measured shift was compared for W.", "limits": "There is no silicon channel, gate metal or fixed charge, and the layer was put at the interface by hand. The potentials have no explicit long-range electrostatics. PET-MAD's energies favour large dipoles more than r²SCAN's do, so it probably exaggerates differences between layers. The slab's free faces can set its gap. The melt's height is fixed by an assumed volume for each oxide, which the added thickness mostly repeats.", "note": "This is one small glass. Its step scatters from glass to glass by 0.6 to 1.2 V, depending on the layer, so only the mean of many is a prediction. A state's shares are as our DFT code divides it among the atoms, and another division would give other shares.", "caution": "Some of these results are doubtful; see the notes after them.", "zero_of_the_shifts": "The blank only adds HfO₂ to HfO₂, which should shift nothing, yet its vacuum step lies 0.26 ± 0.05 V from that of the stack with no layer, for an unknown cause. So the zero of these shifts is unsure by about that much, and those from the blank were mostly more negative than the measured ones.", "threshold_shift_of_all_cells_V": {"mean": -0.418, "standard_error": 0.075, "cells": 128, "mean_from_the_stack_with_no_layer": -0.153}, "r2SCAN": {"vacuum_step_hafnia_less_silica_eV": -1.743, "slab_gap_eV": 3.305, "highest_filled_state_shares": {"Si": 0.03, "O": 0.95, "Hf": 0.0, "Pm": 0.01, "W": 0.0}, "lowest_empty_state_shares": {"Si": 0.01, "O": 0.4, "Hf": 0.03, "Pm": 0.02, "W": 0.54}, "threshold_shift_V": -0.052, "largest_force_left_eV_per_angstrom": 0.441, "dopants": {"Pm": {"effective_coordination_number": 5.54, "oxygen_bond_angstrom": 2.367, "share_of_its_oxygens_on_Si": 0.36, "share_of_its_oxygens_on_Hf": 0.44}, "W": {"effective_coordination_number": 4.92, "oxygen_bond_angstrom": 1.867, "share_of_its_oxygens_on_Si": 0.18, "share_of_its_oxygens_on_Hf": 0.36}}, "Si_O_Si_bridges": 44, "oxygens_on_one_Si": 8, "O_O_bonds": 0}, "structure_from_the_learned_potentials": {"cell_angstrom": [10.5, 10.5, 29.0], "elements": "Si O O Si O O Si O O O O O O O O O O O Si Si O Si O O O O Si Si O O Si O O Si Si O Si O Si Si O O O O Si Si O O O O O O O Si Si O O O Si Si Si O O Si O O O Si O O O Si O O O O Hf O O O O Hf O O O O Hf O O O O O O Hf O Hf O O Hf O O O O Hf Hf Hf Hf Hf O Hf Hf Hf Hf O Hf Hf Hf O Hf O O O O Hf O Hf O O O O O O O O O O Hf O O Hf O Hf O O Pm Pm O O Pm O W O O O Pm O Pm W O O O O O O O O Pm", "tags": "00100110100011011001000010011011101100100111100001101101110010010111010111121121111211222212122221221222112121112122112211122111221212221122211211111111111111111111111", "positions_angstrom": [[9.808, 4.388, 5.889], [6.827, 3.411, 7.682], [9.603, 6.818, 12.043], [0.954, 9.727, 6.336], [6.502, 7.398, 5.34], [4.735, 6.843, 9.904], [3.017, 4.515, 9.083], [2.878, 5.903, 8.244], [8.523, 7.442, 9.692], [0.759, 0.532, 5.35], [5.803, 4.938, 5.892], [9.678, 7.114, 7.344], [4.421, 6.468, 12.656], [5.935, 1.075, 12.475], [9.866, 4.404, 7.503], [2.928, 8.358, 8.929], [8.787, 1.607, 11.723], [4.779, 7.23, 7.177], [6.358, 0.833, 6.324], [8.736, 0.156, 10.979], [8.28, 4.0, 5.494], [10.03, 7.358, 5.781], [0.396, 3.266, 5.396], [7.738, 0.859, 7.223], [6.302, 4.468, 10.009], [0.888, 8.255, 5.655], [6.811, 3.658, 6.086], [9.895, 6.963, 10.433], [2.021, 10.0, 10.843], [4.859, 0.7, 7.04], [0.078, 4.202, 8.961], [2.596, 7.478, 11.378], [7.215, 10.186, 10.72], [3.263, 0.778, 7.474], [5.821, 3.304, 8.982], [3.234, 4.91, 10.675], [3.914, 7.117, 8.52], [10.159, 9.804, 7.358], [5.938, 0.654, 10.934], [6.037, 6.415, 6.535], [4.265, 3.652, 8.501], [8.43, 4.167, 11.663], [5.958, 1.901, 9.815], [1.626, 3.786, 8.794], [3.829, 6.357, 11.2], [0.844, 1.93, 6.201], [7.196, 6.24, 7.694], [6.655, 10.052, 5.343], [10.175, 5.834, 5.214], [10.375, 3.189, 12.988], [10.412, 5.579, 9.807], [2.39, 1.992, 6.764], [0.463, 8.1, 10.072], [3.185, 0.618, 10.589], [7.415, 8.677, 5.737], [9.492, 9.688, 12.054], [10.088, 3.075, 10.033], [3.088, 1.067, 9.039], [9.21, 0.554, 7.87], [8.287, 7.394, 8.112], [9.604, 3.015, 11.573], [6.299, 2.237, 5.479], [8.869, 8.301, 5.093], [1.999, 8.505, 10.252], [10.222, 1.77, 7.4], [7.029, 6.225, 11.872], [4.597, 10.273, 10.669], [6.855, 4.642, 11.5], [7.6, 8.695, 7.38], [9.287, 0.35, 9.471], [2.43, 9.941, 7.004], [8.191, 6.668, 12.896], [8.194, 5.715, 18.058], [8.016, 8.15, 13.579], [9.379, 2.475, 15.956], [6.211, 9.09, 23.896], [7.986, 0.867, 16.137], [7.92, 3.198, 18.276], [2.713, 9.093, 23.898], [9.501, 5.33, 20.252], [7.846, 0.598, 18.14], [8.006, 1.7, 19.782], [3.154, 1.767, 11.69], [4.458, 6.687, 21.893], [6.235, 0.285, 20.158], [2.614, 1.31, 15.31], [4.456, 2.69, 23.47], [9.709, 6.651, 23.855], [0.96, 9.412, 22.084], [2.709, 3.838, 23.907], [9.315, 0.1, 14.692], [6.207, 1.397, 23.84], [6.768, 9.659, 16.304], [2.71, 0.027, 22.364], [0.952, 1.442, 21.885], [6.212, 0.028, 22.368], [4.455, 1.437, 21.884], [2.591, 6.437, 15.295], [9.711, 0.031, 22.37], [9.711, 9.095, 23.902], [9.946, 7.825, 19.277], [4.46, 9.41, 22.079], [7.96, 1.441, 21.888], [4.461, 7.944, 23.474], [1.06, 1.411, 19.657], [9.624, 4.32, 18.595], [0.957, 2.689, 23.475], [6.323, 4.368, 18.561], [6.204, 3.838, 23.897], [0.898, 8.959, 19.941], [8.229, 6.938, 19.72], [2.658, 4.109, 18.494], [7.962, 7.944, 23.475], [4.853, 8.46, 18.988], [6.208, 5.278, 22.374], [2.708, 5.279, 22.38], [4.035, 6.861, 19.698], [5.935, 5.106, 16.7], [0.96, 7.946, 23.479], [9.708, 1.399, 23.845], [5.046, 7.129, 15.4], [2.256, 7.744, 19.249], [4.43, 0.606, 18.079], [9.71, 5.281, 22.381], [7.963, 6.69, 21.892], [2.686, 0.336, 17.043], [9.918, 0.085, 20.287], [2.972, 4.086, 16.406], [7.96, 4.164, 22.087], [7.964, 9.412, 22.082], [4.58, 3.359, 18.449], [2.71, 6.65, 23.851], [2.825, 5.247, 20.221], [2.706, 1.396, 23.835], [0.959, 4.165, 22.092], [6.213, 6.648, 23.845], [6.146, 9.741, 18.303], [2.464, 10.489, 20.322], [4.455, 4.161, 22.082], [7.958, 2.692, 23.474], [9.707, 3.84, 23.907], [4.583, 1.788, 19.806], [2.701, 2.609, 19.993], [0.956, 6.692, 21.897], [4.452, 2.282, 13.514], [1.314, 7.433, 17.002], [6.32, 2.839, 20.116], [1.089, 10.155, 18.234], [3.441, 8.113, 13.914], [1.601, 2.186, 17.771], [9.758, 9.066, 13.888], [6.135, 3.788, 12.633], [2.724, 9.057, 16.209], [0.996, 8.874, 13.684], [8.025, 3.429, 14.129], [9.905, 2.637, 19.709], [7.362, 7.286, 16.09], [4.214, 5.479, 15.88], [7.383, 8.172, 18.438], [4.532, 4.488, 14.494], [8.217, 5.738, 14.232], [0.811, 4.927, 17.744], [3.742, 5.922, 17.899], [9.755, 8.053, 15.481], [6.158, 5.796, 19.995], [6.668, 1.932, 15.257], [1.063, 2.97, 15.403]]}, "structure_after_r2SCAN": {"cell_angstrom": [10.5, 10.5, 29.0], "elements": "Si O O Si O O Si O O O O O O O O O O O Si Si O Si O O O O Si Si O O Si O O Si Si O Si O Si Si O O O O Si Si O O O O O O O Si Si O O O Si Si Si O O Si O O O Si O O O Si O O O O Hf O O O O Hf O O O O Hf O O O O O O Hf O Hf O O Hf O O O O Hf Hf Hf Hf Hf O Hf Hf Hf Hf O Hf Hf Hf O Hf O O O O Hf O Hf O O O O O O O O O O Hf O O Hf O Hf O O Pm Pm O O Pm O W O O O Pm O Pm W O O O O O O O O Pm", "tags": "00100110100011011001000010011011101100100111100001101101110010010111010111121121111211222212122221221222112121112122112211122111221212221122211211111111111111111111111", "positions_angstrom": [[9.808, 4.388, 5.889], [6.827, 3.411, 7.682], [9.614, 6.861, 11.992], [0.954, 9.727, 6.336], [6.502, 7.398, 5.34], [4.758, 6.867, 9.874], [3.022, 4.518, 9.088], [2.878, 5.903, 8.244], [8.528, 7.462, 9.684], [0.759, 0.532, 5.35], [5.803, 4.938, 5.892], [9.678, 7.114, 7.344], [4.515, 6.654, 12.561], [5.972, 1.111, 12.344], [9.866, 4.404, 7.503], [2.933, 8.367, 8.909], [8.682, 1.605, 11.647], [4.779, 7.23, 7.177], [6.358, 0.833, 6.324], [8.659, 0.162, 10.901], [8.28, 4.0, 5.494], [10.03, 7.358, 5.781], [0.396, 3.266, 5.396], [7.738, 0.859, 7.223], [6.253, 4.432, 9.99], [0.888, 8.255, 5.655], [6.811, 3.658, 6.086], [9.916, 6.987, 10.382], [2.019, 9.991, 10.848], [4.859, 0.7, 7.04], [0.075, 4.211, 8.955], [2.55, 7.454, 11.332], [7.174, 10.14, 10.597], [3.263, 0.778, 7.474], [5.804, 3.281, 8.95], [3.263, 4.939, 10.668], [3.914, 7.117, 8.52], [10.159, 9.804, 7.358], [5.916, 0.632, 10.836], [6.037, 6.415, 6.535], [4.265, 3.652, 8.501], [8.339, 4.155, 11.666], [5.946, 1.849, 9.701], [1.623, 3.782, 8.84], [3.851, 6.397, 11.163], [0.844, 1.93, 6.201], [7.196, 6.24, 7.694], [6.655, 10.052, 5.343], [10.175, 5.834, 5.214], [10.257, 3.182, 12.934], [10.424, 5.591, 9.795], [2.39, 1.992, 6.764], [0.46, 8.131, 9.992], [3.18, 0.61, 10.578], [7.415, 8.677, 5.737], [9.458, 9.707, 11.936], [10.008, 3.101, 10.003], [3.062, 1.072, 9.035], [9.21, 0.554, 7.87], [8.287, 7.394, 8.112], [9.493, 3.005, 11.52], [6.299, 2.237, 5.479], [8.869, 8.301, 5.093], [1.993, 8.515, 10.215], [10.222, 1.77, 7.4], [7.023, 6.265, 11.693], [4.575, 10.244, 10.614], [6.78, 4.673, 11.464], [7.6, 8.695, 7.38], [9.308, 0.371, 9.454], [2.43, 9.941, 7.004], [8.146, 6.742, 12.732], [7.797, 5.604, 17.322], [7.903, 8.235, 13.367], [9.236, 2.802, 15.82], [5.851, 8.998, 23.291], [7.751, 0.821, 15.785], [7.378, 3.082, 17.664], [2.353, 9.001, 23.293], [9.071, 5.122, 19.539], [7.588, 0.465, 17.729], [7.561, 1.734, 19.241], [3.176, 1.749, 11.68], [4.097, 6.596, 21.288], [5.884, 0.248, 19.601], [2.53, 1.236, 14.839], [4.096, 2.598, 22.865], [9.349, 6.559, 23.25], [0.599, 9.32, 21.479], [2.349, 3.746, 23.302], [9.326, 0.226, 14.539], [5.847, 1.305, 23.235], [6.546, 9.698, 15.784], [2.35, -0.065, 21.759], [0.592, 1.35, 21.28], [5.851, -0.064, 21.762], [4.095, 1.345, 21.279], [2.304, 6.435, 14.86], [9.351, -0.06, 21.765], [9.351, 9.003, 23.297], [9.6, 7.698, 18.697], [4.1, 9.318, 21.474], [7.6, 1.349, 21.283], [4.101, 7.852, 22.869], [0.66, 1.314, 19.06], [9.21, 4.124, 17.72], [0.597, 2.598, 22.87], [5.808, 4.286, 17.916], [5.844, 3.746, 23.292], [0.539, 8.846, 19.336], [7.905, 6.72, 19.092], [2.288, 4.055, 17.991], [7.602, 7.852, 22.87], [4.565, 8.454, 18.635], [5.848, 5.186, 21.768], [2.348, 5.187, 21.775], [3.735, 6.79, 19.131], [5.57, 4.672, 15.888], [0.6, 7.854, 22.874], [9.347, 1.307, 23.24], [4.804, 7.054, 15.152], [1.942, 7.652, 18.602], [4.164, 0.494, 17.512], [9.349, 5.189, 21.776], [7.603, 6.598, 21.287], [2.412, 0.24, 16.549], [9.621, -0.044, 19.712], [2.646, 4.048, 15.911], [7.6, 4.072, 21.482], [7.604, 9.321, 21.477], [4.146, 3.175, 17.836], [2.35, 6.559, 23.246], [2.459, 5.206, 19.655], [2.345, 1.304, 23.23], [0.599, 4.073, 21.487], [5.853, 6.556, 23.24], [5.847, 9.657, 17.816], [2.141, 10.426, 19.707], [4.095, 4.069, 21.477], [7.598, 2.6, 22.869], [9.347, 3.749, 23.302], [4.163, 1.687, 19.23], [2.288, 2.546, 19.45], [0.595, 6.6, 21.292], [4.494, 2.243, 13.46], [0.995, 7.359, 16.485], [5.852, 2.818, 19.569], [0.725, 10.051, 17.646], [3.241, 8.156, 13.713], [1.298, 2.072, 17.202], [9.656, 9.129, 13.75], [6.052, 3.909, 12.654], [2.545, 8.958, 15.81], [0.876, 8.868, 13.571], [7.908, 3.577, 14.031], [9.498, 2.525, 18.985], [7.078, 7.304, 15.654], [3.9, 5.364, 15.278], [7.024, 8.042, 17.848], [3.82, 4.47, 13.785], [8.147, 5.826, 14.074], [0.5, 4.906, 17.17], [3.695, 5.71, 17.421], [9.528, 8.088, 15.306], [5.83, 5.696, 19.408], [6.529, 1.992, 14.929], [0.923, 2.868, 14.938]]}, "notes_on_the_results": {"known_limit": "Where our DFT code holds a lanthanide's 4f shell in the core, it uses pslibrary's PAW files with an added f projector. That projector was set by agreement with VASP, so a repeat in VASP isn't wholly independent. "}, "run_times": ["melt and quench of 2 cells with the learned potential PET-MAD, 64 runs (167 atoms): 3,200 to 5,192 s each on 4 vCPUs (AMD EPYC, Intel Xeon).", "r²SCAN relaxation in our DFT code, 128 runs (167 atoms): 168 to 844 s each on 16 vCPUs (AMD EPYC, Intel Xeon).", "HSE06 single point in our DFT code, 4 runs (167 atoms): 476 to 1,114 s each on 16 vCPUs (AMD EPYC, Intel Xeon)."]}